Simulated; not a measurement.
{"formula": "Mn", "space_group": "Im-3m", "property": "optical response and colour of a metal", "method": {"name": "r²SCAN", "program": "dft", "known_error": "In our tests on 21 metals, its reflectance near 633 nm missed the measured one by 4 percentage points in the median, but by 19 to 28 in copper, TiN and AuAl₂, and in an earlier test by 38 in VN."}, "notes": ["The spectrum is that of independent particles, without local fields or spin–orbit coupling. The free electrons' damping isn't calculated, but taken as 0.1 eV. The transitions between bands are smeared by 0.1 eV, and their lifetimes, which would smooth peaks and dips, are left out.", "A reflectance is a flat surface's at normal incidence, and the colour is that of its mirror reflection in daylight. They and ε are means over polarisations. The film is free-standing and has that mean ε, and the sunlight is AM1.5G. The sphere is far smaller than the wavelength, and a value for a range is a mean over photon energy. The dip is the lowest clear local minimum from 390 to 750 nm, and its place is only rough.", "These are the figures of the magnetic order that is given, and can change much with that order. The plasma energy and colour can be far off if the moments are false.", "The lowest plasmon is taken as the first energy at which ε₁ rises through zero with an ε₂ under 2, or under 5 if that zero is sharp. The strongest peak of energy loss can lie far higher.", "The remaining notes are on the crystal's structure and ground state.", "r²SCAN can give a metal moments that are too large, or that the real one lacks, and can choose the wrong order.", "r²SCAN's large moments on Mn made several metals' volumes over 5% too large in our tests."], "structure": {"cell": {"a": 3.102}, "sites": [["Mn", "2a", 0, 0, 0]], "relaxed_in": "r²SCAN", "starting_structure": "a calculated one from the Alexandria database"}, "values": {"unscreened_plasma_energy_of_free_electrons_eV": 5.94, "lowest_plasmon_eV": 6.32, "interband_onset_eV": null, "reflectance_percent": {"450 nm": 30, "550 nm": 36, "633 nm": 33, "650 nm": 32}, "permittivity_at_633_nm": {"ε1": 3.5, "ε2": 8.0}, "dip_in_reflectance": {"wavelength_nm": 400, "reflectance_percent": 29}, "interband_ε2": {"0.5 eV": 9.4, "0.75 eV": 4.7, "1 eV": 2.8, "1.25 eV": 4.4, "1.5 eV": 5.1, "2 eV": 8.1, "3 eV": 6.6, "5 eV": 10}, "colour_CIELAB": {"L*": 66, "a*": -4, "b*": 6, "C*": 7}, "sunlight_absorbed_by_an_opaque_piece_percent": 47, "daylight_through_a_10_nm_film_percent": 44, "absorption_of_a_small_sphere_in_water_um2_per_um3": {"400 to 700 nm": 18, "700 to 1350 nm": 14}, "mean_interband_ε2_from_800_to_2500_nm": 4.7}, "ground_state": {"method": "r²SCAN", "program": "dft", "energy_above_hull_meV_per_atom": 0, "magnetic_order": "antiferromagnetic"}, "notes_on_the_results": {"notes": ["The mean ε₁ first rises through zero at 1.70 eV, but with an ε₂ of 6.2 that is too damped to count as a plasmon. The lowest zero that is sharp, or has little loss, is the plasmon at 6.32 eV.", "Up to 8 eV, the mean ε₂ of the transitions between bands has local peaks of 9.1 at 2.2 eV, 22 at 4.0 eV and 6.7 at 7.1 eV. It is already over 1 at 0.3 eV, the lowest energy that is looked at, so no onset is given. A clear window, in which it stays under 1 just above the plasmon, is looked for only where the plasmon lies under 5 eV.", "Between 0.5 and 5 eV, a small sphere of it in water absorbs with its most prominent peak at 1.55 eV, where its cross-section for each volume is 27 μm² per μm³ and ε is −2.9 + 6.1i. By 5 eV that cross-section has risen further, to 51. The sphere's plasmon needs ε₁ near −3.5 and a small ε₂.", "The remaining notes are on the crystal's structure and ground state.", "The crystal's relaxation began in space group Fm-3m with 1 atom in the primitive cell, and didn't keep that symmetry."]}, "run_times": {"this_property": ["r²SCAN single point with independent-particle optics (2 atoms, 6,750 k-points, 36 bands, k·p interpolation between the k-points, spin-polarised): 35 s on 4 vCPUs (Intel Xeon)."]}}